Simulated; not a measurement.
{"formula": "Rb3OsO4(OH)2", "space_group": "P2_1/m", "property": "refractive index and optical absorption", "method": {"name": "r²SCAN by independent particles, moved to HSE06's gap, without excitons, local fields, phonons or spin–orbit coupling", "program": "dft", "known_error": "We have no test on magnets, and in our tests on 54 other crystals with direct gaps over 1.2 eV, it missed the refractive index measured below the gap by 3% on average."}, "notes": ["Spin–orbit coupling, which is left out, may change the gap and this spectrum.", "The onsets share the error of HSE06's gap. In our one test on a magnet of a 4d or 5d metal HSE06's gap was about 2 eV wider than the measured one, and in 44 magnetic insulators of 3d metals it missed by 0.7 eV on average.", "Coordinates of k are in the reciprocal axes of the conventional cell.", "The remaining notes are on the crystal's structure and ground state.", "The magnetic orders were compared without spin–orbit coupling, which is strong on Os, and can change which is lowest.", "r²SCAN can choose the wrong magnetic order, or give one to a crystal that really has none."], "caution": "Some of these results are doubtful; see the notes after them.", "values": {"refractive_index_at_long_wavelengths": 1.85, "electronic_permittivity": 3.42, "refractive_index_at_589_nm": 2.0, "refractive_index_at_589_nm_by_polarisation": {"at 8° from a": 1.85, "nearly perpendicular to the ab plane": 2.05, "along b": 2.09}, "birefringence_at_long_wavelengths": 0.136, "birefringence_at_589_nm": 0.244, "abbe_number": null, "onset_of_direct_absorption_at_1_per_μm_eV": 2.14, "onset_above_band_gap_eV": 0.01, "onset_of_direct_absorption_at_10_per_μm_eV": 3.94, "direct_absorption_at_589_nm_per_μm": 0, "efficiency_of_an_ideal_solar_cell_0.5_μm_thick_by_direct_absorption_percent": 8.4}, "structure": {"cell": {"a": 6.659, "b": 9.692, "c": 6.761, "beta": 117.63}, "sites": [["Rb", "2e", 0.0034, 0.25, 0.0755], ["Rb", "4f", 0.2448, 0.5704, 0.5153], ["Os", "2e", 0.3982, 0.25, 0.8187], ["O", "2e", 0.1628, 0.25, 0.5448], ["O", "2e", 0.517, 0.25, 0.1136], ["O", "4f", 0.1907, 0.0871, 0.8498], ["O", "4f", 0.4296, 0.6155, 0.2139], ["H", "4f", 0.2902, 0.0331, 0.9795]], "relaxed_in": "r²SCAN", "starting_structure": "a calculated one from the Open Quantum Materials Database"}, "ground_state": {"method": "r²SCAN", "program": "dft", "energy_above_hull_meV_per_atom": 1, "magnetic_order": "ferromagnetic", "kind_of_order_is_decided_in_this_method": false}, "notes_on_the_results": {"notes": ["Every transition is moved up by 1.29 eV, which makes the least direct gap 2.14 eV, as in HSE06. That is also its band gap, to within 0.02 eV.", "The transition across r²SCAN's least direct gap, at the zone-boundary point k = (0, 0, 0.5), is forbidden or nearly so: its Kane energy 2|p|²/m is under 0.01 eV. The first transition at that point whose mean Kane energy is 1 eV or more lies 2.68 eV higher.", "Some polarisation reaches 1 per μm at 2.14 eV, and each has done so by 2.89 eV. But they don't all reach it at once until 4.16 eV.", "Up to 9 eV, the mean ε₂, smoothed by 0.1 eV, has 5 peaks, of which the lowest in energy and the most prominent are 0.43 at 2.2 eV, 5.2 at 4.9 eV, 2.0 at 6.1 eV and 3.2 at 7.7 eV.", "The mean index doesn't rise from 656 nm to 486, where it is 1.92 and 1.91, so it has no Abbe number.", "Sunlight (AM1.5G) offers 11.9 mA/cm² above the band gap of 2.13 eV, of which a film 500 nm thick on a mirror, with no reflection at its front, absorbs 5.1. With only the radiative loss of a perfect absorber with that gap, a film's efficiency would be 8.4%. That is as uncertain as the absorption near the edge.", "The shift exceeds the gap that it corrects, so the strength of the absorption near the edge is uncertain. Where that absorption is strong, the index is uncertain too, even at long wavelengths. In a magnet one shift for all transitions is crude, and those within an ion's own shell, which colour many such crystals, are missing. If p, d or f levels of Os form a band edge, spin–orbit coupling mixes them, which can brighten a weak or forbidden transition, though not one that parity forbids, and can shrink the spread between polarisations.", "The remaining notes are on the crystal's structure and ground state.", "The magnetic order is undecided, since the lowest states are too close to rank with confidence.", "Without a U, the gap in r²SCAN of a compound with moments on an open d shell can be several times too narrow."]}, "run_times": {"this_property": ["HSE06 single point with band energies (24 atoms, 24 k-points, bands at 5 k-points, spin-polarised): 64 s on 16 vCPUs (Intel Xeon).", "r²SCAN single point with independent-particle optics (24 atoms, 96 k-points, 24-point k-mesh for the optics, 171 bands, k·p interpolation between the k-points, spin-polarised): 24 s on 16 vCPUs (AMD EPYC).", "r²SCAN single point with independent-particle optics (24 atoms, 96 k-points, 1 k-point for the optics, 42 empty bands, spin-polarised): 47 s on 16 vCPUs (Intel Xeon).", "Together these used 36 vCPU-minutes."]}}